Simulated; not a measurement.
{"formula": "YMg2", "space_group": "Pnma", "property": "relaxed structure and formation energy", "method": {"name": "r²SCAN", "program": "dft", "known_error": "On alloys and other crystals with few anions or none in our tests, it missed measured formation enthalpies by 0.05 eV per atom and volumes by 1.5% on average. Its competing phases and elements may have used any of our builds. Put on one zero, their energies agreed within 0.13 meV per atom in nine of ten, but about one magnetic run in fifty ended in another state."}, "notes": ["A learned potential took the relaxation's first steps, and DFT finished it. No distortion of lower symmetry was looked for, except any that an order of spins or orbitals brings, so the crystal may be unstable against one.", "The hull is built from a list of measured and predicted phases of these elements, in the same method. Most of those were relaxed by a learned potential and then loosely by DFT, which in a few left the potential's cell as it was.", "In our tests the cohesive energies of 22 transition metals missed by 0.4 eV per atom on average, and a compound carries its elements' errors in proportion.", "The states at the Fermi level are averaged over about 0.1 eV.", "A label such as Mg1 counts that element's sites, in the structure's order.", "The formation energy is relative to hcp Y (ferromagnetic in r²SCAN, unlike the real metal; the moments lower that metal by about 40 meV per Y atom) and hcp Mg."], "caution": "Some of these results are doubtful; see the notes after them.", "structure": {"cell": {"a": 6.428, "b": 5.109, "c": 9.434}, "sites": [["Y", "4c", 0.176, 0.25, 0.0779], ["Mg", "4c", 0.0399, 0.25, 0.7333], ["Mg", "4c", 0.1707, 0.25, 0.4116]], "relaxed_in": "r²SCAN", "before_relaxation": {"source": "a calculated one from the Alexandria database", "space_group": "Pnma", "cell": {"a": 6.468, "b": 5.056, "c": 9.489}, "sites": [["Y", "4c", 0.1706, 0.25, 0.0775], ["Mg", "4c", 0.0463, 0.25, 0.7342], ["Mg", "4c", 0.1664, 0.25, 0.4106]]}}, "values": {"formation_energy_eV_per_atom": -0.08, "energy_above_hull_meV_per_atom": 28, "cohesive_energy_eV_per_atom": 2.59, "band_gap_eV": 0.0, "states_at_fermi_level_per_eV_per_atom": 0.67, "unenhanced_sommerfeld_coefficient_mJ_per_K2_per_mol_of_atoms": 1.59, "density_g_per_cm3": 2.95, "volume_Å3_per_atom": 25.82, "magnetic_order": "none", "dimensions_of_bonding": 3, "is_polar": false, "nearest_neighbours_Å": {"Mg–Mg": 3.15, "Y–Mg": 3.15}, "neighbours": {"Y": "11 Mg at 3.15 to 3.75 Å and 2 Y at 3.72 Å", "Mg1": "7 Mg at 3.15 to 3.58 Å and 6 Y at 3.37 to 3.75 Å", "Mg2": "5 Y at 3.15 to 3.25 Å and 5 Mg (1 at 3.15, 2 at 3.20 and 2 at 3.58 Å)"}, "lowest_mixture_of_other_formulas": [{"formula": "YMg3", "space_group": "Fm-3m", "share_of_atoms": 0.667, "formation_energy_eV_per_atom": -0.097, "structure_is_from": "the Materials Project"}, {"formula": "YMg", "space_group": "Pm-3m", "share_of_atoms": 0.333, "formation_energy_eV_per_atom": -0.112, "structure_is_from": "the Materials Project"}], "energy_above_that_mixture_meV_per_atom": 22}, "measured": ["Measured on YMg2 (P63/mmc): formation enthalpy -36.01 kJ/mol (calorimetry).", "Measured on YMg2 (P63/mmc): formation enthalpy -42.61 kJ/mol (calorimetry).", "Measured on YMg2 (P63/mmc): volume 25.47 Å³/atom (diffraction)."], "notes_on_the_results": {"notes": ["The crystal lies 28 meV per atom above another structure of this formula, a measured one (COD 1538856) in space group P6_3/mmc. That structure has a formation energy of −0.108 eV per atom and 26.1 Å³ per atom, and is listed with 12 atoms in its primitive cell. On its own mesh of k-points, that structure's gap is zero in r²SCAN.", "No lower state came from starting with parallel or opposed spins."]}, "run_times": {"relaxation_and_ground_state": ["The learned potential PET-MAD, first guess at the structure, which DFT may not use (12 atoms): 10 s on 4 vCPUs (AMD EPYC).", "r²SCAN single point, 8 runs (12 atoms): from 6 s (108 k-points, light settings) to 34 s (108 k-points, spin-polarised, light settings) on 4 vCPUs, summing to 2.2 min.", "r²SCAN single point, 4 runs: from 5 s (12 atoms, 280 k-points) to 18 s (24 atoms, 60 k-points, spin-polarised, light settings) on 16 vCPUs, summing to 54 s.", "r²SCAN relaxation (12 atoms, 120 k-points, 5 steps): 18 s on 16 vCPUs (Intel Xeon).", "r²SCAN single point with band energies (12 atoms, 144 k-points, bands at 150 k-points): 12 s on 16 vCPUs (Intel Xeon).", "Together these used 32 vCPU-minutes."]}}